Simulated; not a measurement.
{"formula": "Sr2NiPd3Sn4", "space_group": "P-4m2", "property": "electric field gradients and quadrupole couplings", "method": {"name": "r²SCAN", "program": "our DFT code", "known_error": "In our tests on 74 crystals, 83 quadrupole couplings of various elements lay typically 10% from the measured ones, and within 25% four times in five, though small ones can be far off."}, "notes": ["The gradients are for atoms at rest. Vzz is the tensor's principal value of largest size. A coupling is the size of eQVzz/h, for the isotope's tabulated quadrupole moment Q (Stone, IAEA, INDC(NDS)-0833, 2021). A site's number counts its element's sites in the structure's order.", "Spin–orbit coupling is left out, which can move the gradients at and beside Sn. In our tests it moved some heavy elements' by next to nothing, and Bi's in Bi₂Se₃ by over half.", "The gradient at Ni is less sure than the known error says. In our repeats of gradients over 0.3 × 10²¹ V/m² that passed our other checks, our DFT code's and VASP's sizes differed by over a quarter at 17 of 48 sites of Ni and 12 of 44 of Ir, against 4% of all others."], "caution": "Some of these results are doubtful; see the notes after them.", "structure": {"cell": {"a": 4.581, "c": 10.838}, "sites": [["Sr", "2g", 0, 0.5, 0.2426], ["Ni", "1a", 0, 0, 0], ["Pd", "1b", 0.5, 0.5, 0], ["Pd", "2g", 0, 0.5, 0.6355], ["Sn", "1c", 0.5, 0.5, 0.5], ["Sn", "1d", 0, 0, 0.5], ["Sn", "2g", 0, 0.5, 0.8841]], "relaxed_in": "r²SCAN", "starting_structure": "a calculated one from the Alexandria database"}, "values": {"sites": {"Sr": {"Vzz_1e21_V_per_m2": 1.21, "asymmetry": 0.13, "isotope": "87Sr", "quadrupole_coupling_size_MHz": 8.91, "highest_NQR_line_MHz": 1.48}, "Ni": {"Vzz_1e21_V_per_m2": -0.35, "asymmetry": 0.0, "Vzz_axis": "along c", "isotope": "61Ni", "quadrupole_coupling_size_MHz": 1.38, "highest_NQR_line_MHz": 0.691}, "Pd1": {"Vzz_1e21_V_per_m2": 4.76, "asymmetry": 0.0, "isotope": "105Pd", "quadrupole_coupling_size_MHz": 75.9, "highest_NQR_line_MHz": 22.8}, "Pd2": {"Vzz_1e21_V_per_m2": -2.05, "asymmetry": 0.02, "isotope": "105Pd", "quadrupole_coupling_size_MHz": 32.7, "highest_NQR_line_MHz": 9.81}, "Sn1": {"Vzz_1e21_V_per_m2": -14.3, "asymmetry": 0.0}, "Sn2": {"Vzz_1e21_V_per_m2": -14.3, "asymmetry": 0.0}, "Sn3": {"Vzz_1e21_V_per_m2": -1.61, "asymmetry": 0.07}}}, "ground_state": {"method": "r²SCAN", "program": "our DFT code", "energy_above_hull_meV_per_atom": 18, "magnetic_order": "none"}, "notes_on_the_results": {"notes": ["At Ni, a coarser mesh of k-points changes the gradient by 24%.", "By Löwdin's projections, Ni's d orbitals hold 8.95 electrons, and dxy + dx²−y² − (dxz + dyz)/2 − dz² is −0.07, with z along the axis of Vzz. These counts move charge from anions to cations, so they compare only between sites with like neighbours, and to about 0.03 electron. A positive imbalance makes Vzz more positive, but uneven p orbitals, which aren't counted, often outweigh it.", "The gradient at Pd1 and Pd2 is what is left of large parts that cancel. In our repeats of gradients over 0.3 × 10²¹ V/m² that passed our other checks, our DFT code's and VASP's sizes differed by over a quarter at 3 of 36 sites of Pd and 12 of 55 of Pt.", "At Sr, Pd1, Pd2, Sn1, Sn2 and Sn3, a coarser mesh of k-points may change the gradient by up to a quarter, or by 0.04 × 10²¹ V/m² where it is small."]}, "run_times": {"this_property": ["Our DFT code, r²SCAN single point with electric field gradients (10 atoms, 1,690 k-points): 33 s on 16 vCPUs (AMD EPYC).", "Our DFT code, r²SCAN single point with electric field gradients (10 atoms, 784 k-points): 71 s on 4 vCPUs (AMD EPYC).", "Our DFT code, r²SCAN single point (10 atoms, 384 k-points): 51 s on 4 vCPUs (AMD EPYC).", "Together these used 17 vCPU-minutes."]}}